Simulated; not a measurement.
{"formula": "Cs2GdTbTe4", "space_group": "P-3m1", "property": "relaxed structure and formation energy", "method": {"name": "r²SCAN+rVV10", "program": "our DFT code"}, "notes": ["A learned potential took the relaxation's first steps, and DFT finished it. No distortion of lower symmetry was looked for, except any that an order of spins or orbitals brings, so the crystal may be unstable against one.", "The hull is built from a list of measured and predicted phases of these elements, in the same method. Most of those were relaxed by a learned potential and then loosely by DFT, which in a few left the potential's cell as it was.", "A label such as Te1 counts that element's sites, in the structure's order.", "Our list of phases has no other structure of this formula, so none was compared.", "Tb is calculated as trivalent, with its 4f electrons held in the core, so their moment and levels are left out. Its PAW file is pslibrary's, regenerated with an added f projector that was set by agreement with VASP.", "Holding 4f in the core leaves false steps in formation energy from one lanthanide to the next. The energy above the hull mostly cancels these steps. A frozen 4f shell overstates the lanthanides' contraction. In our r²SCAN tests against measured cells, insulators' volumes were typically 2% too large with Pr or Nd and 1 to 2% too small with Dy to Tm, against 0.5% too large with Y, La or Lu.", "The gap in r²SCAN+rVV10 is typically 20 to 30% too narrow, by our tests.", "r²SCAN+rVV10 can choose the wrong magnetic order, or give one to a crystal that really has none."], "values": {"formation_energy_eV_per_atom": -1.659, "energy_above_hull_meV_per_atom": 0, "band_gap_eV": 1.58, "gap_is_direct": true, "least_direct_gap_eV": 1.58, "density_g_per_cm3": 5.79, "volume_Å3_per_atom": 39.16, "magnetic_order_without_the_4f_moments_of_Tb": "antiferromagnetic", "kind_of_order_is_decided_in_this_method": true, "net_moment_without_the_4f_moments_of_Tb_μB_per_formula_unit": 0.0, "dimensions_of_bonding": 3, "is_polar": false, "nearest_neighbours_Å": {"Tb–Te": 3.11, "Gd–Te": 3.12, "Cs–Te": 3.77}, "neighbours": {"Cs": "6 Te at 3.77 Å [CsTe₆ trigonal prism]", "Gd": "6 Te at 3.12 Å [GdTe₆ octahedron]", "Tb": "6 Te at 3.11 Å [TbTe₆ octahedron, angles 87 to 93°]", "Te1": "3 Tb at 3.11 Å and 3 Cs at 3.77 Å", "Te2": "3 Gd at 3.12 Å and 3 Cs at 3.77 Å"}, "lowest_mixture_of_other_formulas": [{"formula": "CsGdTe2", "space_group": "P6_3/mmc", "share_of_atoms": 0.5, "formation_energy_eV_per_atom": -1.647, "structure_is_by_analogy": true}, {"formula": "CsTbTe2", "space_group": "P6_3/mmc", "share_of_atoms": 0.5, "formation_energy_eV_per_atom": -1.671, "structure_is_by_analogy": true}], "energy_above_that_mixture_meV_per_atom": 0}, "structure": {"cell": {"a": 4.521, "c": 17.7}, "sites": [["Cs", "2d", "1/3", "2/3", 0.2507], ["Gd", "1a", 0, 0, 0], ["Tb", "1b", 0, 0, 0.5], ["Te", "2d", "1/3", "2/3", 0.5958], ["Te", "2d", "1/3", "2/3", 0.903]], "relaxed_in": "r²SCAN+rVV10", "before_relaxation": {"source": "a calculated one from the Open Quantum Materials Database", "space_group": "P-3m1", "cell": {"a": 4.572, "c": 17.865}, "sites": [["Cs", "2d", "1/3", "2/3", 0.25], ["Gd", "1a", 0, 0, 0], ["Tb", "1b", 0, 0, 0.5], ["Te", "2d", "1/3", "2/3", 0.5953], ["Te", "2d", "1/3", "2/3", 0.9045]]}}, "notes_on_the_results": {"notes": ["Through its 6 Te, Gd shares edges with 6 Gd. Through its 6 Te, Tb shares edges with 6 Tb. That count leaves out Cs.", "The formation energy is relative to bcc Cs, ferromagnetic hcp Gd, hcp Tb (taken without spin, though weak 5d moments would lower that metal by about 20 meV per atom in r²SCAN with 4f frozen) and trigonal Te.", "Its gap is called direct or indirect in the zone of the magnetic cell, which is twice as large as the crystal's primitive cell and folds its bands. The calculation leaves out spin–orbit coupling, which may narrow its gap. In our tests on 257 tellurides, it took 0.2 eV off the gap in the median, and up to 0.6.", "A further run with spin–orbit coupling gave no result, since in it the electrons did not reach self-consistency."], "on_the_method": {"known_error": "On compounds with a large volume per atom in our tests, it missed measured formation enthalpies by 0.06 eV per atom and volumes by 1.7% on average. Its competing phases and elements may have used any of our builds. Put on one zero, their energies agreed within 0.13 meV per atom in nine of ten, but about one magnetic run in fifty ended in another state."}}, "run_times": {"relaxation_and_ground_state": ["The learned potential PET-OMat, first guess at the structure, which DFT may not use (8 atoms): 15 s on 4 vCPUs (AMD EPYC).", "Our DFT code, r²SCAN+rVV10 single point, 5 runs (spin-polarised): from 7 s (8 atoms, 36 k-points, light settings) to 12 s (16 atoms, 25 k-points, light settings) on 4 vCPUs (AMD EPYC), summing to 44 s.", "Our DFT code, r²SCAN+rVV10 single point, 2 runs (16 atoms, spin-polarised, light settings): 7 s (18 k-points) and 8 s (36 k-points) on 16 vCPUs (AMD EPYC).", "Our DFT code, r²SCAN+rVV10 relaxation, 3 runs (spin-polarised): from 7 s (8 atoms, 36 k-points, 5 steps) to 19 s (16 atoms, 96 k-points, 2 steps) on 16 vCPUs (AMD EPYC), summing to 33 s.", "Our DFT code, r²SCAN+rVV10 single point with band energies, 2 runs (16 atoms, 96 k-points, spin-polarised): 30 s (bands at 44 k-points) and 2.5 min (bands at 27 k-points) on 16 vCPUs."]}}